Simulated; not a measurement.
{"formula": "NaCrTi2O6", "space_group": "C2/c", "property": "altermagnetism and spin splitting", "method": {"name": "r²SCAN+U (U = 1 eV on Cr and 1.4 eV on Ti)", "program": "dft", "known_error": "Its classing of a given order agreed with a second analysis for all 137 antiferromagnets in our tests, so it is as sure as the calculated order and structure."}, "notes": ["The remaining notes are on the crystal's structure and ground state.", "In our tests on oxides, the gap in r²SCAN with a U missed measured ones by 0.5 eV on average, and was about as often too wide as too narrow.", "r²SCAN+U can choose the wrong magnetic order, or give one to a crystal that really has none."], "structure": {"cell": {"a": 10.82, "b": 8.95, "c": 5.498, "beta": 112.21}, "sites": [["Na", "4e", 0, 0.2001, 0.25], ["Cr", "4e", 0, 0.5743, 0.25], ["Ti", "8f", 0.2253, 0.1048, 0.8364], ["O", "8f", 0.097, 0.4163, 0.1406], ["O", "8f", 0.1502, 0.0225, 0.5033], ["O", "8f", 0.1498, 0.2887, 0.7772]], "relaxed_in": "r²SCAN+U (U = 1 eV on Cr and 1.4 eV on Ti)", "starting_structure": "a calculated one from the Open Quantum Materials Database"}, "values": {"is_altermagnet": false, "largest_spin_moment_within_a_sphere_μB": 2.42}, "ground_state": {"method": "r²SCAN+U", "program": "dft", "energy_above_hull_meV_per_atom": 43, "magnetic_order": "antiferromagnetic"}, "notes_on_the_results": {"notes": ["In the calculated order, spins are parallel out to 5.50 Å, and opposed in all of the Cr–Cr pairs at 5.96 Å and in all at 7.02 Å. The real crystal's pattern can be another.", "It isn't an altermagnet, since a translation takes one spin's atoms to the other's, which makes the two spins' bands the same at every k-point. None of the orders that were searched is one."]}}